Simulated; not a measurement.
{"formula": "Sc6MnSb2", "space_group": "P-62m", "property": "Mössbauer parameters", "of": {"nucleus": "121Sb"}, "method": {"name": "r²SCAN", "program": "dft", "known_error": "These runs use the DFT code's usual PAW data, as the ground state did."}, "notes": ["The parameters are for atoms at rest. Velocities are for the γ ray of 37.13 keV. The coupling is eQVzz, for the ground level's tabulated quadrupole moment Q of −543 mb (Stone, IAEA, INDC(NDS)-0833, 2021).", "The hyperfine field rests on the calculated magnetic order, leaves out its orbital and dipolar parts, and isn't given as a value. At Sb in Pd₂MnSb it was 15% too large (Phys. Rev. C 13, OSTI 7362589).", "Spin–orbit coupling is left out, which can move the gradients at and beside Sb. In our tests it moved some heavy elements' by next to nothing, and Bi's in Bi₂Se₃ by over half.", "The gradients are those of the magnetic state, whose order, uneven filling of the orbitals or slight distortion can give a site a gradient or an asymmetry that the structure's symmetry forbids.", "The remaining notes are on the crystal's structure and ground state.", "r²SCAN can give a metal moments that are too large, or that the real one lacks, and can choose the wrong order."], "structure": {"cell": {"a": 7.59, "c": 4.122}, "sites": [["Sc", "3f", 0.4004, 0, 0], ["Sc", "3g", 0.7629, 0, 0.5], ["Mn", "1a", 0, 0, 0], ["Sb", "2d", "1/3", "2/3", 0.5]], "relaxed_in": "r²SCAN", "starting_structure": "a calculated one, made by putting other elements into a structure from the Materials Project or the Crystallography Open Database and relaxing it with the learned potential PET-OMat"}, "values": {"sites": {"Sb": {"isomer_shift_mm_per_s": 1.83, "quadrupole_coupling_mm_per_s": -0.77, "Vzz_1e21_V_per_m2": 1.77, "asymmetry": 0, "Vzz_axis": "along c", "contact_hyperfine_field_T": null}}}, "ground_state": {"method": "r²SCAN", "program": "dft", "energy_above_hull_meV_per_atom": 0, "magnetic_order": "ferrimagnetic"}, "notes_on_the_results": {"notes": ["At Sb the calculation gives a contact hyperfine field of +1.6 T, counted as positive along the crystal's net spin moment.", "By Löwdin's projections in the DFT code, Sb's valence shell holds 1.58 s and 4.18 p electrons, of which the p orbital along the axis of Vzz holds 1.39 electrons, and the two across it 1.40 each on average. These counts move charge from anions to cations, so they compare only between sites with like neighbours, and to about 0.03 electron. In our tests an imbalance of under 0.2 electron followed the gradient poorly. In a few test crystals an s electron was worth about −19 mm/s of shift, and a p electron +1.", "The isomer shift is against InSb, from the density at the nucleus by a straight line that is fitted to the measured shifts of 16 sites. How well it ranks similar crystals hasn't been tested."]}, "run_times": {"this_property": ["r²SCAN single point with electric field gradients (9 atoms, 2,420 k-points, spin-polarised): 73 s on 16 vCPUs (Intel Xeon).", "r²SCAN single point with electric field gradients on a coarser k-mesh as a check (9 atoms, 1,296 k-points, spin-polarised): 8.5 min on 4 vCPUs (Intel Xeon).", "r²SCAN single point (9 atoms, 588 k-points, spin-polarised): 1.9 min on 4 vCPUs (AMD EPYC).", "Together these used 61 vCPU-minutes."]}}